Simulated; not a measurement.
{"material": "Ir on β-Ga₂O₃(010)", "family": "contacts to zinc oxide and gallium oxide", "design": {"semiconductor": "beta-Ga2O3", "face": "(010)", "contact": "Ir"}, "name": "Ir on β-Ga₂O₃(010)", "semiconductor": "beta-Ga2O3", "semiconductor_face": "(010)", "contact": "Ir", "contact_structure": "fcc", "contact_space_group": "Fm-3m", "spin": "none, so any magnetic order is left out", "terminating_element": null, "segregated_element": null, "method": "Periodic cells of alternating semiconductor and contact, each with two interfaces and its own orientation of the contact, which takes the strain. The learned potential PET-MAD chose each cell's endings and arrangement. The DFT code then relaxed all but the semiconductor's middle in r²SCAN (PAW, 480 eV). A barrier joins r²SCAN's Fermi level to the bulk's HSE06 band edges through the electrostatic potential in that middle. It and the interface energy are means of the cell's two interfaces. The interface energy is against the bulk semiconductor and the strained contact, whose strain energy is the learned potential's, at the chemical potentials given, which are in the middle of any range that is left free, and against the pure element for any added atoms. That with no reservoir has each cell at the potentials that favour it least, of those that the two crystals allow. A relaxation has settled once its forces are under 0.12 eV/Å and the next step promises under 0.03 eV, or once they are under 0.35 eV/Å and two steps have gained under 0.03 eV.", "check_against_measurements": {"summary": "This method failed its comparison with measurements on such contacts. Against published electron barriers of 28 contacts on ZnO and β-Ga₂O₃, it was 0.57 eV off (root mean square), and 0.28 eV too low on average. The difference between two contacts was 0.75 eV off, which is worse than the 0.25 eV of predicting none, as it makes barriers vary with the metal far more than measured ones do. Compounds and interface energies are unchecked. That comparison came before the search was made to favour stoichiometric faces, and a rerun of most of its cases was still worse than predicting none. The calculated gaps of ZnO and β-Ga₂O₃ are only 2.50 and 4.19 eV, against a measured 3.35 (as quoted in Allen's thesis, University of Canterbury, 2008) and 4.88 (as quoted by Mock et al., Physical Review B 96, 245205, 2017), so hole barriers are probably too low. So these values are this method's, and aren't known to be a real contact's.", "properties": {}}, "notes": ["with one cell, the barrier is that of the arrangement found, and another search could give a different one", "every interface is clean and at 0 K; the search lets the outer 3 to 4 Å of each crystal mix, which for a reactive metal can take up most or all of the contact, as that may be only 11 Å thick", "the search is short and can miss the lowest arrangement, and the barriers have no image lowering or band bending", "the k-mesh is shifted to leave out the zone's centre, so states at a band's very edge aren't sampled; a negative barrier means that the Fermi level lies in the band, and its size is rough", "in choosing the cells, any more or less O than a stoichiometric face has was priced at whichever end of the semiconductor's range of chemical potentials favours it least"], "caution": "Some of these results are doubtful; see the notes after them.", "electron_barrier_eV": 1.16, "hole_barrier_eV": 3.02, "hse06_band_gap_eV": 4.19, "interface_energy_J_per_m2": 2.86, "interface_energy_with_no_reservoir_J_per_m2": 2.86, "values_are": "means over the cells", "cells_without_a_result": 0, "barrier_standard_error_eV": 0.27, "barrier_standard_error_is": "from the 0.27 eV by which such a contact's cells usually scatter", "chemical_potentials_against_the_elements_eV": {"Ga": -2.61, "O": -1.74, "Ir": 0.0}, "cells": [{"contact_face": "(110)", "contact_strains_percent": [6.8, 3.2], "area_angstrom2": 69.1, "formula": "Ga64Ir60O96", "electron_barrier_eV": 1.16, "hole_barrier_eV": 3.02, "interface_energy_J_per_m2": 2.86, "k_mesh": [6, 2, 1], "largest_force_eV_per_angstrom": 0.075, "relaxation_settled": true, "thickest_mixed_layer_angstrom": 0.0, "contact_atoms": 60, "contact_atoms_over_3.6_angstrom_from_the_semiconductors": 38, "structure_from_the_learned_potential": {"lattice_angstrom": [[5.808, 0.0, 0.0], [2.884, 11.902, 0.0], [-2.898, -3.957, 38.323]], "species": ["Ir", "Ir", "Ir", "Ir", "Ir", "Ir", "Ir", "Ir", "Ir", "Ir", "Ir", "Ir", "Ir", "Ir", "Ir", "Ir", "Ir", "Ir", "Ga", "O", "O", "O", "O", "Ga", "O", "O", "Ga", "Ga", "O", "Ga", "Ga", "O", "Ga", "Ga", "O", "O", "O", "O", "Ga", "O", "O", "O", "O", "O", "O", "Ga", "Ga", "Ga", "Ga", "Ga", "Ga", "Ga", "O", "O", "O", "O", "O", "O", "Ga", "Ga", "Ga", "Ga", "O", "O", "O", "O", "O", "O", "Ga", "Ga", "Ga", "Ga", "O", "O", "O", "O", "O", "O", "Ga", "Ga", "Ga", "Ga", "O", "O", "O", "O", "O", "O", "Ga", "Ga", "Ga", "Ga", "O", "O", "O", "O", "O", "O", "Ga", "Ga", "Ga", "Ga", "O", "O", "O", "O", "O", "O", "Ga", "Ga", "Ga", "Ga", "O", "O", "O", "O", "O", "O", "Ga", "Ga", "Ga", "Ga", "O", "O", "O", "O", "O", "O", "Ga", "Ga", "Ga", "Ga", "O", "O", "O", "O", "O", "O", "Ga", "O", "O", "Ga", "O", "Ga", "Ga", "O", "O", "O", "Ga", "Ga", "O", "Ga", "O", "O", "O", "O", "O", "Ga", "O", "O", "O", "Ga", "O", "Ga", "Ga", "Ga", "O", "O", "Ga", "Ga", "O", "O", "Ga", "O", "O", "O", "O", "Ga", "Ir", "Ir", "Ir", "Ir", "Ir", "Ir", "Ir", "Ir", "Ir", "Ir", "Ir", "Ir", "Ir", "Ir", "Ir", "Ir", "Ir", "Ir", "Ir", "Ir", "Ir", "Ir", "Ir", "Ir", "Ir", "Ir", "Ir", "Ir", "Ir", "Ir", "Ir", "Ir", "Ir", "Ir", "Ir", "Ir", "Ir", "Ir", "Ir", "Ir", "Ir", "Ir"], "cartesian_positions_angstrom": [[4.347, 11.105, -15.082], [7.296, 11.108, -15.081], [1.474, 3.187, -15.064], [4.374, 7.156, -15.053], [7.319, 7.081, -15.057], [4.385, 3.147, -15.057], [5.842, 9.199, -13.726], [2.959, 5.181, -13.719], [2.929, 1.214, -13.715], [5.839, 1.232, -13.706], [2.9, 9.128, -13.688], [5.81, 5.12, -13.692], [7.274, 11.12, -12.527], [4.369, 11.014, -12.521], [7.152, 7.105, -12.495], [4.49, 7.114, -12.471], [1.532, 3.132, -12.476], [4.322, 3.105, -12.466], [5.824, 5.214, -10.904], [4.357, 4.01, -10.66], [4.376, 11.792, -10.654], [1.552, 4.113, -10.646], [7.245, 11.9, -10.626], [2.91, 6.919, -10.585], [4.398, 8.056, -10.552], [7.16, 8.037, -10.538], [1.369, 1.755, -10.526], [7.338, 9.944, -10.416], [2.78, 2.075, -9.208], [2.991, 4.057, -9.194], [4.353, 1.079, -9.172], [5.813, 5.951, -9.18], [4.346, 10.787, -9.116], [5.669, 7.835, -9.098], [5.973, 1.923, -9.107], [5.929, 9.824, -9.076], [2.87, 5.965, -9.063], [2.755, 9.911, -9.012], [5.795, 4.858, -7.68], [4.306, 0.062, -7.625], [4.188, 3.962, -7.652], [4.4, 11.862, -7.617], [1.574, 3.868, -7.648], [4.485, 7.934, -7.576], [7.104, 8.018, -7.584], [2.882, 7.05, -7.566], [1.348, 1.898, -7.553], [7.32, 10.024, -7.512], [4.35, 10.834, -6.075], [4.343, 1.076, -6.079], [2.998, 4.068, -6.09], [5.71, 7.805, -6.063], [2.746, 9.946, -6.058], [5.948, 1.962, -6.073], [5.928, 9.842, -6.076], [2.761, 2.067, -6.101], [2.844, 5.99, -6.076], [5.835, 5.872, -6.122], [5.802, 4.873, -4.557], [2.89, 7.029, -4.557], [7.328, 10.013, -4.557], [1.364, 1.888, -4.557], [4.192, 3.996, -4.557], [4.5, 7.906, -4.557], [1.58, 3.888, -4.557], [7.111, 8.013, -4.557], [4.309, 0.045, -4.557], [4.382, 11.857, -4.557], [4.339, 10.824, -3.038], [4.352, 1.078, -3.038], [2.982, 4.062, -3.038], [5.709, 7.839, -3.038], [2.729, 9.947, -3.038], [5.962, 1.955, -3.038], [5.926, 9.839, -3.038], [2.766, 2.062, -3.038], [2.847, 5.996, -3.038], [5.844, 5.906, -3.038], [5.802, 4.873, -1.519], [2.89, 7.029, -1.519], [7.328, 10.013, -1.519], [1.364, 1.888, -1.519], [4.192, 3.996, -1.519], [4.5, 7.906, -1.519], [1.58, 3.888, -1.519], [7.111, 8.013, -1.519], [4.309, 0.045, -1.519], [4.382, 11.857, -1.519], [4.339, 10.824, 0.0], [4.352, 1.078, 0.0], [2.982, 4.062, 0.0], [5.709, 7.839, 0.0], [2.729, 9.947, 0.0], [5.962, 1.955, 0.0], [5.926, 9.839, 0.0], [2.766, 2.062, 0.0], [2.847, 5.996, 0.0], [5.844, 5.906, 0.0], [5.802, 4.873, 1.519], [2.89, 7.029, 1.519], [7.328, 10.013, 1.519], [1.364, 1.888, 1.519], [4.192, 3.996, 1.519], [4.5, 7.906, 1.519], [1.58, 3.888, 1.519], [7.111, 8.013, 1.519], [4.309, 0.045, 1.519], [4.382, 11.857, 1.519], [4.339, 10.824, 3.038], [4.352, 1.078, 3.038], [2.982, 4.062, 3.038], [5.709, 7.839, 3.038], [2.729, 9.947, 3.038], [5.962, 1.955, 3.038], [5.926, 9.839, 3.038], [2.766, 2.062, 3.038], [2.847, 5.996, 3.038], [5.844, 5.906, 3.038], [5.802, 4.873, 4.557], [2.89, 7.029, 4.557], [7.328, 10.013, 4.557], [1.364, 1.888, 4.557], [4.192, 3.996, 4.557], [4.5, 7.906, 4.557], [1.58, 3.888, 4.557], [7.111, 8.013, 4.557], [4.309, 0.045, 4.557], [4.382, 11.857, 4.557], [4.34, 10.828, 6.095], [4.353, 1.078, 6.066], [2.979, 4.072, 6.048], [5.703, 7.85, 6.056], [2.729, 9.941, 6.098], [5.964, 1.958, 6.085], [5.925, 9.838, 6.099], [2.768, 2.063, 6.093], [2.842, 6.006, 6.09], [5.853, 5.918, 6.076], [1.368, 1.865, 7.588], [4.205, 4.008, 7.564], [1.582, 3.899, 7.59], [5.811, 4.89, 7.592], [4.488, 7.917, 7.586], [2.88, 7.04, 7.608], [7.342, 10.023, 7.623], [7.106, 8.025, 7.629], [4.307, 0.044, 7.594], [4.376, 11.833, 7.652], [2.978, 4.082, 9.022], [5.694, 7.855, 9.066], [5.947, 1.993, 9.097], [4.345, 1.106, 9.082], [2.761, 2.077, 9.107], [5.863, 5.918, 9.134], [2.845, 6.02, 9.15], [5.919, 9.827, 9.176], [2.728, 9.921, 9.181], [4.334, 10.818, 9.207], [4.219, 3.968, 10.528], [1.583, 3.881, 10.595], [4.335, 0.025, 10.584], [1.323, 1.896, 10.618], [4.517, 7.878, 10.626], [5.809, 4.844, 10.633], [2.895, 7.038, 10.696], [7.338, 10.018, 10.721], [4.354, 11.915, 10.702], [7.133, 8.036, 10.735], [2.995, 4.004, 11.933], [5.721, 7.712, 12.047], [2.815, 2.099, 12.063], [5.864, 2.114, 12.077], [4.372, 0.982, 12.104], [2.902, 5.955, 12.15], [5.9, 10.078, 12.171], [5.84, 5.847, 12.174], [2.9, 9.972, 12.184], [4.365, 11.179, 12.425], [2.867, 9.065, 13.987], [5.876, 9.091, 13.995], [5.951, 1.174, 13.992], [2.806, 1.162, 14.015], [5.837, 5.074, 14.042], [2.928, 5.176, 14.05], [4.349, 11.083, 15.216], [4.365, 3.185, 15.215], [4.376, 7.191, 15.225], [7.275, 7.172, 15.235], [7.303, 11.14, 15.241], [1.491, 3.255, 15.254], [2.92, 9.108, 16.577], [5.834, 1.214, 16.577], [2.975, 1.144, 16.578], [5.817, 9.148, 16.586], [2.95, 5.162, 16.604], [5.804, 5.164, 16.605], [4.382, 3.115, 17.9], [1.478, 3.14, 17.903], [7.273, 7.089, 17.9], [7.285, 11.069, 17.905], [4.378, 7.113, 17.899], [4.363, 11.06, 17.913], [5.83, 5.142, 19.304], [2.931, 5.148, 19.304], [2.912, 9.113, 19.285], [5.857, 1.189, 19.288], [5.842, 9.118, 19.292], [2.915, 1.183, 19.279], [7.278, 7.128, 20.546], [4.383, 7.131, 20.54], [4.36, 11.096, 20.562], [1.498, 3.166, 20.562], [7.285, 11.109, 20.552], [4.363, 3.164, 20.558], [2.914, 9.072, 21.938], [5.825, 9.096, 21.94], [2.931, 1.141, 21.936], [2.931, 5.123, 21.949], [5.847, 1.15, 21.942], [5.825, 5.097, 21.95]]}, "structure_relaxed_in_r2scan": {"lattice_angstrom": [[5.808, 0.0, 0.0], [2.884, 11.902, 0.0], [-2.895, -3.973, 38.203]], "species": ["Ir", "Ir", "Ir", "Ir", "Ir", "Ir", "Ir", "Ir", "Ir", "Ir", "Ir", "Ir", "Ir", "Ir", "Ir", "Ir", "Ir", "Ir", "Ga", "O", "O", "O", "O", "Ga", "O", "O", "Ga", "Ga", "O", "Ga", "Ga", "O", "Ga", "Ga", "O", "O", "O", "O", "Ga", "O", "O", "O", "O", "O", "O", "Ga", "Ga", "Ga", "Ga", "Ga", "Ga", "Ga", "O", "O", "O", "O", "O", "O", "Ga", "Ga", "Ga", "Ga", "O", "O", "O", "O", "O", "O", "Ga", "Ga", "Ga", "Ga", "O", "O", "O", "O", "O", "O", "Ga", "Ga", "Ga", "Ga", "O", "O", "O", "O", "O", "O", "Ga", "Ga", "Ga", "Ga", "O", "O", "O", "O", "O", "O", "Ga", "Ga", "Ga", "Ga", "O", "O", "O", "O", "O", "O", "Ga", "Ga", "Ga", "Ga", "O", "O", "O", "O", "O", "O", "Ga", "Ga", "Ga", "Ga", "O", "O", "O", "O", "O", "O", "Ga", "Ga", "Ga", "Ga", "O", "O", "O", "O", "O", "O", "Ga", "O", "O", "Ga", "O", "Ga", "Ga", "O", "O", "O", "Ga", "Ga", "O", "Ga", "O", "O", "O", "O", "O", "Ga", "O", "O", "O", "Ga", "O", "Ga", "Ga", "Ga", "O", "O", "Ga", "Ga", "O", "O", "Ga", "O", "O", "O", "O", "Ga", "Ir", "Ir", "Ir", "Ir", "Ir", "Ir", "Ir", "Ir", "Ir", "Ir", "Ir", "Ir", "Ir", "Ir", "Ir", "Ir", "Ir", "Ir", "Ir", "Ir", "Ir", "Ir", "Ir", "Ir", "Ir", "Ir", "Ir", "Ir", "Ir", "Ir", "Ir", "Ir", "Ir", "Ir", "Ir", "Ir", "Ir", "Ir", "Ir", "Ir", "Ir", "Ir"], "cartesian_positions_angstrom": [[4.29, 11.19, -15.042], [7.323, 11.203, -15.052], [1.504, 3.293, -15.023], [4.372, 7.279, -15.014], [7.289, 7.104, -15.018], [4.31, 3.192, -15.013], [5.902, 9.266, -13.72], [2.995, 5.219, -13.71], [2.889, 1.197, -13.695], [5.834, 1.312, -13.694], [2.818, 9.118, -13.659], [5.744, 5.119, -13.664], [7.306, 11.146, -12.511], [4.334, 10.951, -12.504], [7.111, 7.106, -12.457], [4.487, 7.156, -12.452], [1.545, 3.133, -12.458], [4.306, 3.124, -12.432], [5.858, 5.234, -10.91], [4.371, 4.023, -10.649], [4.374, 11.771, -10.661], [1.554, 4.092, -10.613], [7.227, 11.904, -10.616], [2.895, 6.912, -10.594], [4.383, 8.051, -10.52], [7.146, 8.041, -10.502], [1.384, 1.736, -10.53], [7.342, 9.94, -10.419], [2.781, 2.069, -9.177], [2.994, 4.056, -9.202], [4.36, 1.078, -9.166], [5.816, 5.954, -9.166], [4.348, 10.784, -9.115], [5.668, 7.838, -9.098], [5.984, 1.911, -9.1], [5.933, 9.828, -9.051], [2.868, 5.96, -9.06], [2.756, 9.914, -9.0], [5.798, 4.862, -7.68], [4.308, 0.06, -7.616], [4.189, 3.967, -7.646], [4.402, 11.861, -7.612], [1.577, 3.872, -7.625], [4.488, 7.924, -7.564], [7.105, 8.012, -7.558], [2.883, 7.042, -7.571], [1.358, 1.9, -7.562], [7.319, 10.022, -7.517], [4.35, 10.836, -6.08], [4.348, 1.074, -6.083], [2.995, 4.065, -6.101], [5.714, 7.807, -6.069], [2.743, 9.957, -6.05], [5.957, 1.949, -6.068], [5.931, 9.847, -6.062], [2.763, 2.063, -6.087], [2.846, 5.988, -6.07], [5.833, 5.872, -6.113], [5.802, 4.873, -4.557], [2.89, 7.029, -4.557], [7.328, 10.013, -4.557], [1.364, 1.888, -4.557], [4.192, 3.996, -4.557], [4.5, 7.906, -4.557], [1.58, 3.888, -4.557], [7.111, 8.013, -4.557], [4.309, 0.045, -4.557], [4.382, 11.857, -4.557], [4.339, 10.824, -3.038], [4.352, 1.078, -3.038], [2.982, 4.062, -3.038], [5.709, 7.839, -3.038], [2.729, 9.947, -3.038], [5.962, 1.955, -3.038], [5.926, 9.839, -3.038], [2.766, 2.062, -3.038], [2.847, 5.996, -3.038], [5.844, 5.906, -3.038], [5.802, 4.873, -1.519], [2.89, 7.029, -1.519], [7.328, 10.013, -1.519], [1.364, 1.888, -1.519], [4.192, 3.996, -1.519], [4.5, 7.906, -1.519], [1.58, 3.888, -1.519], [7.111, 8.013, -1.519], [4.309, 0.045, -1.519], [4.382, 11.857, -1.519], [4.339, 10.824, 0.0], [4.352, 1.078, 0.0], [2.982, 4.062, 0.0], [5.709, 7.839, 0.0], [2.729, 9.947, 0.0], [5.962, 1.955, 0.0], [5.926, 9.839, 0.0], [2.766, 2.062, 0.0], [2.847, 5.996, 0.0], [5.844, 5.906, 0.0], [5.802, 4.873, 1.519], [2.89, 7.029, 1.519], [7.328, 10.013, 1.519], [1.364, 1.888, 1.519], [4.192, 3.996, 1.519], [4.5, 7.906, 1.519], [1.58, 3.888, 1.519], [7.111, 8.013, 1.519], [4.309, 0.045, 1.519], [4.382, 11.857, 1.519], [4.339, 10.824, 3.038], [4.352, 1.078, 3.038], [2.982, 4.062, 3.038], [5.709, 7.839, 3.038], [2.729, 9.947, 3.038], [5.962, 1.955, 3.038], [5.926, 9.839, 3.038], [2.766, 2.062, 3.038], [2.847, 5.996, 3.038], [5.844, 5.906, 3.038], [5.802, 4.873, 4.557], [2.89, 7.029, 4.557], [7.328, 10.013, 4.557], [1.364, 1.888, 4.557], [4.192, 3.996, 4.557], [4.5, 7.906, 4.557], [1.58, 3.888, 4.557], [7.111, 8.013, 4.557], [4.309, 0.045, 4.557], [4.382, 11.857, 4.557], [4.339, 10.829, 6.1], [4.354, 1.071, 6.074], [2.977, 4.066, 6.056], [5.708, 7.853, 6.065], [2.726, 9.949, 6.091], [5.969, 1.942, 6.079], [5.927, 9.841, 6.083], [2.767, 2.056, 6.076], [2.843, 6.002, 6.081], [5.851, 5.919, 6.071], [1.372, 1.861, 7.592], [4.203, 4.014, 7.556], [1.584, 3.899, 7.573], [5.811, 4.893, 7.593], [4.497, 7.904, 7.585], [2.887, 7.032, 7.605], [7.341, 10.017, 7.631], [7.11, 8.018, 7.611], [4.309, 0.037, 7.592], [4.373, 11.828, 7.649], [2.977, 4.074, 9.028], [5.705, 7.852, 9.08], [5.952, 1.977, 9.086], [4.348, 1.094, 9.091], [2.763, 2.066, 9.077], [5.865, 5.912, 9.129], [2.847, 6.013, 9.135], [5.924, 9.826, 9.151], [2.729, 9.92, 9.175], [4.337, 10.814, 9.213], [4.219, 3.966, 10.516], [1.59, 3.881, 10.57], [4.331, 0.012, 10.581], [1.324, 1.892, 10.62], [4.526, 7.86, 10.622], [5.812, 4.835, 10.632], [2.901, 7.029, 10.687], [7.341, 10.008, 10.73], [4.356, 11.911, 10.694], [7.131, 8.02, 10.703], [2.999, 3.994, 11.937], [5.734, 7.681, 12.052], [2.801, 2.094, 12.023], [5.848, 2.101, 12.045], [4.358, 0.966, 12.114], [2.884, 5.956, 12.138], [5.902, 10.046, 12.138], [5.837, 5.815, 12.184], [2.913, 9.98, 12.176], [4.4, 11.191, 12.436], [2.852, 9.073, 13.956], [5.896, 9.082, 13.978], [5.948, 1.207, 13.977], [2.767, 1.156, 13.976], [5.802, 4.99, 14.026], [2.962, 5.196, 14.034], [4.28, 11.068, 15.193], [4.279, 3.159, 15.191], [4.389, 7.251, 15.208], [7.23, 7.148, 15.204], [7.338, 11.174, 15.236], [1.563, 3.314, 15.246], [2.853, 9.135, 16.536], [5.845, 1.322, 16.54], [2.914, 1.151, 16.536], [5.846, 9.246, 16.543], [2.996, 5.237, 16.571], [5.767, 5.238, 16.572], [4.362, 3.125, 17.865], [1.506, 3.163, 17.876], [7.25, 7.082, 17.87], [7.322, 11.116, 17.867], [4.382, 7.16, 17.869], [4.324, 11.052, 17.871], [5.788, 5.159, 19.224], [2.937, 5.221, 19.246], [2.868, 9.127, 19.226], [5.883, 1.273, 19.232], [5.877, 9.203, 19.228], [2.87, 1.19, 19.225], [7.239, 7.148, 20.507], [4.413, 7.206, 20.474], [4.318, 11.1, 20.5], [1.525, 3.246, 20.506], [7.304, 11.195, 20.492], [4.307, 3.178, 20.494], [2.884, 9.057, 21.849], [5.836, 9.15, 21.847], [2.893, 1.143, 21.857], [2.962, 5.141, 21.858], [5.887, 1.188, 21.863], [5.797, 5.108, 21.864]]}}], "notes_on_the_results": {"notes": ["the valence edge is the highest level on the k-mesh, without spin–orbit coupling, so the gap and the hole barrier may be a little over this method's converged values"]}, "run_times": ["structure search with the learned potential PET-MAD (220 atoms): 917 s on 16 vCPUs (AMD EPYC).", "r²SCAN relaxation (220 atoms): 649 s on 16 vCPUs (Intel Xeon).", "r²SCAN single point (220 atoms): 4,138 s on 16 vCPUs (Intel Xeon)."]}